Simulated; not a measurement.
{"formula": "AgCl", "space_group": "Cmcm", "property": "spin–orbit splittings at the band edges", "method": {"name": "r²SCAN with spin–orbit coupling", "program": "dft", "known_error": "In our tests on 11 semiconductors with no atom heavier than tellurium, r²SCAN's split-off energies were typically 5% under the measured ones (in Carrier and Wei, arXiv:cond-mat/0403409), while its gaps are usually too narrow, and its spin splittings have had only one test against measurement (Sakano et al., arXiv:1205.3005)."}, "notes": ["The bands, and so the gap, were made self-consistent with spin–orbit coupling, with no atom moved.", "The crystal has an inversion, which with time reversal keeps every level twofold, so no band's spins are split.", "Coordinates of k are in the reciprocal axes of the conventional cell.", "The remaining notes are on the crystal's structure and ground state.", "r²SCAN puts Cu's and Ag's filled d levels too high, so such a compound's gap is typically 1 to 2 eV too narrow, and can close."], "values": {"r²SCAN_gap_without_the_coupling_eV": 1.01, "r²SCAN_gap_with_the_coupling_eV": 0.99, "valence_top_at": "near k = (0.49, 0.04, 0)", "conduction_bottom_at": "Γ", "valence_spin_splitting_meV": 0, "valence_spin_splitting_coefficient_α_eV_Å": 0, "conduction_spin_splitting_meV": 0, "conduction_spin_splitting_coefficient_α_eV_Å": 0}, "measured": ["Measured on AgCl (rock-salt, Fm-3m): band gap 3.2 eV (300 K, indirect).", "Measured on AgCl (Fm-3m): band gap 3.25 eV (indirect).", "Measured on AgCl (Fm-3m): band gap 3.0 eV."], "structure": {"cell": {"a": 3.726, "b": 11.108, "c": 3.944}, "sites": [["Ag", "4c", 0, 0.104, 0.25], ["Cl", "4c", 0, 0.366, 0.25]], "relaxed_in": "r²SCAN", "starting_structure": "a calculated one from the Materials Project"}, "ground_state": {"method": "r²SCAN", "program": "dft", "energy_above_hull_meV_per_atom": 30, "magnetic_order": "none"}, "notes_on_the_results": {"notes": ["Without the coupling, neither edge is a threefold level that lies clear of the other bands, so no split-off energy is given.", "The remaining notes are on the crystal's structure and ground state.", "The crystal lies 30 meV per atom above another structure of this formula, one from the Materials Project in space group Fm-3m."]}, "run_times": {"this_property": ["r²SCAN+SOC single point with band energies (4 atoms, 120 k-points, with a search for the band edges over many further k-points): 4 s on 16 vCPUs (AMD EPYC)."]}}